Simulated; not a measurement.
{"formula": "Cd2TeSe", "space_group": "I-42d", "property": "surface energy and band edges", "of": {"face": "(1 0 2)", "termination": "Cd, with Cd2Te2Se2 at 0.10 Å beneath it as cut"}, "method": {"name": "r²SCAN+rVV10 on a slab, with HSE06 for the band edges that are marked so", "program": "dft", "known_error": "In our tests on ten faces, ionisation energies were on average 0.4 eV off in HSE06 and 0.8 in r²SCAN, and up to 1.1 and 1.7 too low (MgO), and seven faces' affinities 0.3 and 0.4 eV off on average, and up to 0.9 and 1.2; the surface energy is untested."}, "notes": ["The cut breaks 3.6 Cd–Se (2.65 Å) and 3.6 Cd–Te (2.81 Å) bonds per nm², for the two new faces together.", "The slab is bare and stoichiometric. A learned potential (PET-OMat) chose its cut and starting positions, from which r²SCAN+rVV10 relaxed it, with its middle held. A reconstruction may have been missed.", "The remaining notes are on the crystal's structure and ground state.", "Without spin–orbit coupling, a narrow gap in r²SCAN+rVV10 of a compound of Sb, Te, Hg or Tl can be too wide as well as too narrow.", "With spin–orbit coupling a gap in r²SCAN+rVV10 is usually too narrow, so it needn't be nearer the real one than the gap without."], "values": {"surface_energy_J_per_m2": 0.41, "ionisation_energy_eV": 5.71, "electron_affinity_eV": 4.68, "ionisation_energy_hse06_eV": 5.95, "electron_affinity_hse06_eV": 4.49, "gap_at_face_eV": 1.03, "tensile_surface_stress_averaged_over_directions_N_per_m": 0.3, "outer_atoms_move_out_from_slab_middle_A": {"Cd": -0.59}}, "structure": {"cell": {"a": 6.309, "c": 12.603}, "sites": [["Cd", "8d", 0.2721, 0.25, 0.125], ["Te", "4a", 0, 0, 0], ["Se", "4b", 0, 0, 0.5]], "relaxed_in": "r²SCAN+rVV10", "starting_structure": "a calculated one from the Alexandria database", "slab": {"atoms": 64, "thickness_A": 17.8, "surface_cell": {"a": 6.31, "b": 17.83, "gamma": 90.0}}}, "ground_state": {"method": "r²SCAN+rVV10", "program": "dft", "energy_above_hull_meV_per_atom": 7, "magnetic_order": "none"}, "notes_on_the_results": {"notes": ["The values leave out spin–orbit coupling, which takes the crystal's gap from 1.03 to 0.85 eV, and can move both band edges."]}, "run_times": {"this_property": ["The learned potential PET-OMat, first guess at the structure, which DFT may not use (8 atoms): 13 s on 4 vCPUs (AMD EPYC).", "The learned potential PET-OMat, screening and relaxations of candidate slabs, 3 runs (at most 128 atoms): from 44 s (1 face) to 5.2 min (13 faces) on 16 vCPUs, summing to 7.2 min.", "r²SCAN+rVV10 relaxation in a fixed cell, 6 runs (cell with vacuum): from 1.9 min (16 atoms, 9 k-points, 4 steps) to 20 min (64 atoms, 3 k-points, 5 steps) on 16 vCPUs, summing to 42 min.", "r²SCAN+rVV10 single point, 6 runs (cell with vacuum): from 34 s (24 atoms, 16 k-points) to 7.1 min (64 atoms, 8 k-points) on 16 vCPUs, summing to 15 min.", "r²SCAN+rVV10 single point, 6 runs: from 23 s (8 atoms, 4×4×4 k-mesh) to 96 s (16 atoms, 16 k-points, cell with vacuum) on 4 vCPUs, summing to 5.0 min.", "r²SCAN+rVV10 single point with band energies, 3 runs (cell with vacuum): from 65 s (24 atoms, 16 k-points, bands at 16 k-points) to 27 min (64 atoms, 8 k-points, bands at 14 k-points) on 16 vCPUs (AMD EPYC), summing to 32 min.", "r²SCAN+rVV10 single point with band energies, 2 runs (8 atoms, bands at 1 k-point): 23 s (32 k-points) and 25 s (75 k-points) on 4 vCPUs (Intel Xeon).", "HSE06 single point, 3 runs: from 57 s (8 atoms, 75 k-points) to 5.8 min (24 atoms, 4 k-points, cell with vacuum) on 16 vCPUs (AMD EPYC), summing to 8.8 min.", "HSE06 single point (40 atoms, 2 k-points, cell with vacuum): 16 min on 32 vCPUs (AMD EPYC).", "Together these used 37 vCPU-hours.", "These runs were for 3 cuts of its faces together."]}}